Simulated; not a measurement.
{"formula": "CeNiPuO6", "space_group": "P-31c", "property": "band gap", "method": {"name": "HSE06, without phonons or spin–orbit coupling", "program": "dft", "known_error": "We have no test on such magnets, and in our tests on four magnetic dioxides of actinides HSE06 missed the measured gap by 0.3 eV on average."}, "notes": ["HSE06 with spin–orbit coupling isn't set up here for magnets.", "Spin–orbit coupling, which is left out, splits a partly filled f shell, and may change this gap markedly.", "The remaining notes are on the crystal's structure and ground state.", "A partly filled 5f shell has several states in r²SCAN, and a calculation can end in one that is up to 0.1 eV per atom above the lowest, with another gap and another ranking of the magnetic orders.", "r²SCAN puts the filled 5f levels of plutonium too high and the empty ones too low, so the real gap may be much wider than r²SCAN's, as it was by 1.5 to 2 eV in our tests of three dioxides.", "r²SCAN+U can choose the wrong magnetic order, or give one to a crystal that really has none."], "caution": "The crystal's structure or ground state is in some doubt; see the notes after the results.", "structure": {"cell": {"a": 5.247, "c": 10.066}, "sites": [["Ce", "2b", 0, 0, 0], ["Ni", "2c", "1/3", "2/3", 0.25], ["Pu", "2d", "2/3", "1/3", 0.25], ["O", "12i", 0.0006, 0.3476, 0.6361]], "relaxed_in": "r²SCAN+U (U = 1 eV on Ce and 2.4 eV on Ni)", "starting_structure": "a calculated one from the Alexandria database"}, "values": {"band_gap_eV": 2.35, "gap_type": "direct", "valence_top_at": "M", "conduction_bottom_at": "M", "least_direct_gap_eV": 2.35, "band_gap_with_spin_orbit_eV": null, "sizes_of_the_largest_moments_within_atomic_spheres_μB": {"Pu": 2.15, "Ni": 1.68}}, "ground_state": {"method": "r²SCAN+U", "program": "dft", "energy_above_hull_meV_per_atom": 100, "band_gap_eV": 0.81, "band_gap_with_spin_orbit_eV": 0.0, "magnetic_order": "ferromagnetic"}, "notes_on_the_results": {"notes": ["Both edges belong to the majority spin.", "The remaining notes are on the crystal's structure and ground state.", "The ground state's moments on plutonium are the spins alone, without the orbital moments that spin–orbit coupling brings. The real moments on plutonium, and their order, may be quite different, or they may vanish."]}, "run_times": {"this_property": ["HSE06 single point, 2 runs (18 atoms, 32 k-points, spin-polarised): 93 s to 8.5 min each on 16 vCPUs (Intel Xeon).", "PBEsol+U single point, 2 runs (18 atoms, 12 k-points, spin-polarised): 19 to 30 s each on 4 vCPUs (Intel Xeon).", "PBEsol+U search for the lowest filling of the orbitals (18 atoms, 12 k-points, spin-polarised, light settings): 6.0 min on 4 vCPUs (Intel Xeon).", "Together these used 3.1 vCPU-hours."]}}